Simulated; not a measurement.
{"formula": "Ba7Mn(BO3)6", "space_group": "R-3", "property": "Bader charges", "method": {"name": "r²SCAN+U (U = 1.7 eV on Mn), with Bader's analysis of the density", "program": "our DFT code", "known_error": "In our tests on over 100 crystals, our DFT code's and VASP's mean charges of an element differed by 0.01 e in the median, and by about 0.3 e at most, in perchlorates, where our DFT code's match a calculation with all the electrons."}, "notes": ["Sites are numbered by element in the order of the structure's list, and are given only where an element's atoms differ by 0.05 e or more.", "A Bader charge is not an oxidation state: in a salt it's usually smaller, and in an alloy it also counts how the atoms share the space.", "Our own script averages the atoms' charges, and gives any maximum of the density on a bond between two like atoms of a non-metal or metalloid to those atoms.", "The remaining notes are on the crystal's structure and ground state.", "In our tests on oxides, the gap in r²SCAN with a U missed measured ones by 0.5 eV on average, and was about as often too wide as too narrow.", "r²SCAN+U can choose the wrong magnetic order, or give one to a crystal that really has none."], "caution": "The crystal's structure or ground state is in some doubt; see the notes after the results.", "structure": {"cell": {"a": 13.011, "c": 9.526}, "sites": [["Ba", "3a", 0, 0, 0], ["Ba", "18f", 0.0382, 0.4705, 0.2987], ["Mn", "3b", 0, 0, 0.5], ["B", "18f", 0.0584, 0.1866, 0.2556], ["O", "18f", 0.0106, 0.254, 0.2118], ["O", "18f", 0.0303, 0.1395, 0.3934], ["O", "18f", 0.034, 0.8637, 0.1759]], "relaxed_in": "r²SCAN+U (U = 1.7 eV on Mn)", "starting_structure": "a guess, made by putting other elements into another crystal's structure, and relaxing or resizing it with learned potentials"}, "values": {"mean_charges_e": {"Ba": 1.63, "Mn": 2.06, "B": 2.39, "O": -1.54}, "charges_of_unlike_sites_e": {"O1": -1.59, "O2": -1.44, "O3": -1.6}, "mean_basin_volumes_Å3": {"Ba": 24.0, "Mn": 7.0, "B": 1.7, "O": 15.6}}, "ground_state": {"method": "r²SCAN+U", "program": "our DFT code", "energy_above_hull_meV_per_atom": 3, "magnetic_order": "ferromagnetic", "kind_of_order_is_decided_in_this_method": false}, "notes_on_the_results": {"notes": ["The remaining notes are on the crystal's structure and ground state.", "The magnetic order is undecided, since the lowest states are too close to rank with confidence. The spins lie 8.2 Å or more apart and hardly couple, so they would be paramagnetic at all but the lowest temperatures."]}, "run_times": {"this_property": ["Our DFT code, r²SCAN+U single point with Bader charges (32 atoms, 100 k-points, spin-polarised): 49 s on 16 vCPUs (AMD EPYC)."]}}